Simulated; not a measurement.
{"material": "amorphous La₅₃Hf₂₃Zr₁₇Si₇ oxide", "family": "amorphous high-κ oxides", "design": {"base": "La", "second": "Hf", "second_percent": 23, "third": "Si", "third_percent": 7, "fourth": "Zr", "fourth_percent": 17, "nitrogen": 0}, "nominal_atomic_percent": {"Hf": 8.41, "La": 19.38, "O": 63.44, "Si": 2.56, "Zr": 6.22}, "method": "One cell of this glass, which learned potentials quenched from the melt and DFT then relaxed. One cell's values scatter about the glass's. Springs kept the hot anions from pairing. So fast a quench leaves more disorder than a real glass has, and the composition may really crystallise or unmix. VASP then calculated the cells in r²SCAN+rVV10 at one k-point, without spin. A learned potential proposes how the ions follow a strain or a field, and directions in which it slides are pinned. That can leave one cell's modulus a fifth too high. The moduli are Voigt's averages, an upper bound. Neighbours are counted within 1.32 times the cation's usual distance to its three nearest anions, and their means are over the cations. The mean bond length averages each kind of bond's median. The formation energy is from the elements' crystals and molecules, with no correction. The electrons' responses are plain r²SCAN's. The spectrum is of independent electrons on a finer mesh, with the empty bands raised by HSE06's shift. Tauc's line is fitted where α is 30,000 to 200,000 per cm, and no gap is given where it ends well below the cells' lowest transitions. The index is at 633 nm, from ε∞ in a finite field, with that spectrum's dispersion.", "check_against_measurements": {"summary": "Against measurements on dense films and bulk glasses of oxides and oxynitrides, this method's mean error, and its root-mean-square error in a change, were: density 1% low and 5% (45 cases); Young's modulus 18% low and 21% (29 cases); index 1% high and 3% (34 cases); dielectric constant κ 3% low and 37% (76 cases); Tauc gap 13% low and 23% (31 cases, and 1 with no value). Over amorphous materials of all sorts, they were 1% high and 2% for 50 bond lengths, and 1% high and 13% for 53 coordination numbers. No formation energy or thermal conductivity was compared.", "properties": {"density": {"bar": "met", "least_change_taken_as_resolved": "12%"}, "Young's modulus": {"bar": "missed, with an error in a change of 21% (23% among films), against a bar of 11% and 64% for predicting no change", "least_change_taken_as_resolved": "26%"}, "refractive index": {"bar": "missed, with an error in a change of 4.1% among films, against a bar of 3.5% and 19% for predicting no change", "least_change_taken_as_resolved": "7%"}, "dielectric constant κ": {"bar": "missed, with an error in a change of 37% (45% among films), against a bar of 15% and 90% for predicting no change", "least_change_taken_as_resolved": "57%"}, "Tauc gap": {"bar": "missed, with an error in a change of 23%, against a bar of 9% and 39% for predicting no change", "least_change_taken_as_resolved": "26%"}, "mean bond length": {"bar": "missed, with an error in a change of 2.7% among films, against a bar of 2% and 22% for predicting no change", "least_change_taken_as_resolved": "4%"}, "mean coordination number": {"bar": "missed, with an error in a change of 13% (15% among films), against a bar of 10% and 69% for predicting no change", "least_change_taken_as_resolved": "17%"}}}, "known_limit": "In the comparison with measurements, five of nine films with much La or Zr had a calculated κ of 1.6 to 1.8 times the measured one, though two of LaLuO₃ had a third too little. So a rise in κ that comes from adding either may not be real.", "atoms_in_the_cell": {"Hf": 9, "La": 20, "O": 66, "Si": 2, "Zr": 7}, "density_g_per_cm3": 6.645, "youngs_modulus_gpa": 87.829, "mean_coordination": 6.368, "mean_bond_length_angstrom": 2.312, "formation_energy_ev_per_atom": -3.691, "static_dielectric_constant": 24.828, "refractive_index": 2.061, "tauc_gap_ev": 5.33, "bulk_modulus_gpa": 87.311, "shear_modulus_gpa": 32.96, "electronic_dielectric_constant": 4.121, "hse06_gap_between_levels_at_gamma_ev": 5.004, "failures": [], "structure_from_the_learned_potential": {"cubic_cell_side_angstrom": 11.561, "positions_angstrom": {"Hf": [[8.232, 5.38, 2.474], [0.764, 1.591, 9.124], [10.142, 7.232, 11.014], [0.071, 1.711, 0.723], [4.359, 0.128, 4.766], [0.795, 11.384, 2.96], [6.453, 5.832, 0.059], [8.38, 6.297, 8.285], [9.558, 2.223, 3.404]], "La": [[9.133, 3.283, 10.472], [3.773, 2.52, 7.391], [2.407, 2.709, 3.613], [4.492, 6.423, 8.752], [5.867, 5.192, 5.163], [10.199, 6.228, 5.382], [6.207, 2.702, 1.677], [2.377, 8.541, 4.321], [5.78, 7.974, 2.7], [3.006, 3.614, 11.28], [9.937, 8.435, 2.419], [0.433, 5.051, 2.117], [10.371, 2.938, 6.592], [9.941, 10.454, 5.352], [0.735, 5.278, 8.82], [8.714, 11.506, 0.627], [2.882, 7.64, 0.113], [4.241, 10.545, 8.42], [3.862, 11.32, 1.389], [6.851, 8.953, 10.211]], "O": [[4.278, 1.555, 3.152], [9.38, 10.124, 7.525], [2.843, 1.362, 5.566], [3.453, 8.027, 2.41], [11.339, 0.888, 7.441], [6.346, 0.93, 4.538], [11.062, 3.214, 8.88], [8.397, 1.571, 7.955], [4.586, 1.719, 0.131], [7.084, 1.775, 10.931], [4.023, 8.419, 9.599], [9.135, 8.023, 9.346], [11.207, 11.253, 1.197], [8.651, 7.591, 6.793], [7.933, 3.493, 3.167], [1.258, 0.74, 10.841], [0.445, 9.646, 6.612], [5.054, 1.519, 9.083], [5.438, 11.045, 10.651], [7.683, 9.476, 2.078], [6.119, 9.086, 7.903], [11.561, 1.978, 2.792], [8.808, 1.669, 5.295], [10.325, 1.192, 10.441], [5.51, 7.638, 0.32], [1.476, 6.188, 4.674], [6.459, 6.246, 7.15], [8.221, 10.797, 10.041], [10.075, 6.07, 2.907], [2.169, 3.073, 9.074], [9.059, 4.812, 7.157], [5.057, 4.693, 10.899], [11.228, 6.884, 7.484], [10.102, 8.345, 4.636], [6.709, 0.523, 1.749], [2.185, 9.81, 0.206], [2.657, 10.931, 3.553], [2.641, 4.292, 1.932], [7.524, 9.807, 5.1], [2.336, 0.532, 8.137], [0.269, 0.341, 4.824], [5.279, 7.556, 5.048], [11.336, 10.577, 9.23], [10.473, 3.757, 4.342], [0.257, 8.12, 9.959], [5.179, 10.294, 3.446], [3.227, 10.265, 6.077], [7.79, 4.342, 0.569], [8.507, 6.862, 0.807], [2.742, 6.059, 7.172], [6.14, 5.585, 2.155], [7.697, 6.339, 4.17], [6.008, 3.218, 6.485], [0.966, 4.29, 6.48], [0.109, 6.818, 0.763], [0.42, 3.596, 0.159], [3.393, 4.341, 5.305], [9.774, 5.553, 9.882], [10.113, 9.226, 0.133], [2.598, 5.772, 10.211], [9.188, 0.072, 3.212], [6.903, 6.502, 9.74], [1.95, 1.112, 1.69], [0.489, 9.429, 3.136], [9.557, 2.167, 1.226], [5.234, 0.443, 6.695]], "Si": [[2.134, 5.269, 5.869], [5.64, 1.13, 10.529]], "Zr": [[10.857, 8.714, 8.17], [0.344, 10.158, 11.087], [1.472, 11.387, 6.417], [6.815, 8.268, 6.236], [7.174, 10.982, 3.419], [6.996, 1.558, 6.39], [9.485, 0.076, 8.797]]}}, "structure_relaxed_by_dft": {"cubic_cell_side_angstrom": 11.531, "positions_angstrom": {"Hf": [[8.211, 5.358, 2.461], [0.776, 1.57, 9.089], [10.114, 7.226, 10.982], [0.046, 1.73, 0.714], [4.359, 0.14, 4.751], [0.793, 11.368, 2.933], [6.434, 5.807, 0.062], [8.367, 6.276, 8.258], [9.53, 2.214, 3.396]], "La": [[9.047, 3.249, 10.373], [3.767, 2.532, 7.369], [2.376, 2.69, 3.609], [4.484, 6.415, 8.746], [5.849, 5.164, 5.139], [10.178, 6.209, 5.36], [6.168, 2.711, 1.698], [2.382, 8.525, 4.341], [5.759, 7.938, 2.704], [2.988, 3.593, 11.267], [9.905, 8.418, 2.404], [0.457, 5.065, 2.13], [10.359, 2.923, 6.57], [9.928, 10.437, 5.322], [0.726, 5.242, 8.826], [8.674, 11.477, 0.616], [2.851, 7.626, 0.127], [4.242, 10.517, 8.377], [3.871, 11.294, 1.383], [6.815, 8.921, 10.213]], "O": [[4.274, 1.581, 3.155], [9.358, 10.093, 7.489], [2.841, 1.368, 5.56], [3.432, 8.006, 2.411], [11.316, 0.874, 7.406], [6.349, 0.931, 4.523], [11.037, 3.182, 8.862], [8.396, 1.603, 7.966], [4.564, 1.726, 0.12], [7.074, 1.771, 10.902], [4.012, 8.419, 9.583], [9.119, 7.999, 9.316], [11.159, 11.237, 1.185], [8.636, 7.564, 6.769], [7.899, 3.483, 3.188], [1.232, 0.729, 10.813], [0.469, 9.612, 6.579], [5.066, 1.527, 9.044], [5.419, 11.016, 10.637], [7.632, 9.454, 2.029], [6.12, 9.054, 7.889], [11.526, 1.964, 2.78], [8.813, 1.629, 5.288], [10.281, 1.183, 10.422], [5.489, 7.607, 0.323], [1.464, 6.171, 4.68], [6.451, 6.221, 7.127], [8.194, 10.76, 10.004], [10.041, 6.051, 2.889], [2.178, 3.06, 9.057], [9.043, 4.771, 7.158], [5.054, 4.661, 10.858], [11.206, 6.858, 7.464], [10.066, 8.314, 4.624], [6.649, 0.522, 1.742], [2.171, 9.813, 0.258], [2.644, 10.936, 3.57], [2.655, 4.296, 1.94], [7.497, 9.764, 5.065], [2.335, 0.521, 8.116], [0.269, 0.372, 4.806], [5.228, 7.536, 5.037], [11.315, 10.558, 9.193], [10.45, 3.757, 4.308], [0.263, 8.107, 9.942], [5.149, 10.273, 3.424], [3.236, 10.235, 6.058], [7.79, 4.33, 0.57], [8.474, 6.848, 0.791], [2.767, 6.005, 7.164], [6.11, 5.534, 2.151], [7.659, 6.351, 4.14], [5.99, 3.208, 6.476], [0.988, 4.228, 6.458], [0.107, 6.845, 0.795], [0.431, 3.613, 0.164], [3.403, 4.323, 5.27], [9.761, 5.532, 9.87], [10.068, 9.218, 0.123], [2.587, 5.762, 10.203], [9.164, 0.053, 3.19], [6.893, 6.464, 9.716], [1.945, 1.128, 1.664], [0.469, 9.424, 3.16], [9.519, 2.17, 1.232], [5.236, 0.439, 6.671]], "Si": [[2.14, 5.235, 5.856], [5.625, 1.134, 10.5]], "Zr": [[10.845, 8.696, 8.138], [0.346, 10.149, 11.064], [1.473, 11.367, 6.384], [6.793, 8.234, 6.213], [7.148, 10.946, 3.393], [6.99, 1.545, 6.39], [9.459, 0.069, 8.766]]}}, "run_times": ["melt and quench on the learned potential PET-MAD-S 1.6, 6 runs (101 to 104 atoms): 4,981 to 7,476 s each on 4 vCPUs (Intel Xeon).", "r²SCAN+rVV10 relaxation in VASP, 6 runs (101 to 104 atoms): 451 to 1,642 s each on 16 vCPUs (AMD EPYC, Intel Xeon).", "r²SCAN response to a field in VASP, 4 runs (101 to 104 atoms): 3,038 to 4,367 s each on 16 vCPUs (AMD EPYC).", "r²SCAN+rVV10 force constants in VASP, 4 runs (101 to 104 atoms): 578 to 1,172 s each on 16 vCPUs (AMD EPYC, Intel Xeon).", "r²SCAN+rVV10 elastic constants in VASP, 6 runs (101 to 104 atoms): 1,343 to 3,008 s each on 16 vCPUs (AMD EPYC, Intel Xeon).", "HSE06 levels in VASP, 4 runs (101 to 104 atoms): 371 to 621 s each on 16 vCPUs (AMD EPYC, Intel Xeon).", "r²SCAN optical spectrum in VASP, 4 runs (101 to 104 atoms): 889 to 2,045 s each on 16 vCPUs (AMD EPYC, Intel Xeon)."]}